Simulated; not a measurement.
{"formula": "Gd4Si2O7S3", "space_group": "I4_1/amd", "property": "a calculation that gave no result", "of": {"calculation": "magnetocrystalline anisotropy", "settings": {"functional": "r2SCAN", "self-consistent": true}}, "method": {"name": "magnetocrystalline anisotropy, for the crystal as relaxed in r²SCAN", "program": "dft"}, "notes": ["The remaining notes are on the crystal's structure and ground state.", "The gap in r²SCAN is typically 20 to 30% too narrow, by our tests.", "r²SCAN can choose the wrong magnetic order, or give one to a crystal that really has none."], "caution": "The crystal's structure or ground state is in some doubt; see the notes after the results.", "structure": {"origin_choice": 2, "cell": {"a": 11.775, "c": 13.828}, "sites": [["Gd", "16g", 0.1717, 0.4217, 0.875], ["Gd", "16h", 0, 0.0135, 0.342], ["Si", "16h", 0, 0.1252, 0.0969], ["O", "8e", 0, 0.25, 0.1476], ["O", "16h", 0, 0.0198, 0.1744], ["O", "32i", 0.121, 0.1092, 0.0423], ["S", "4a", 0, 0.75, 0.125], ["S", "4b", 0, 0.25, 0.375], ["S", "16f", 0.3527, 0, 0]], "relaxed_in": "r²SCAN", "starting_structure": "a measured one from the Crystallography Open Database"}, "ground_state": {"method": "r²SCAN", "program": "dft", "energy_above_hull_meV_per_atom": 0, "magnetic_order": "ferrimagnetic", "kind_of_order_is_decided_in_this_method": false}, "notes_on_the_results": {"notes": ["The anisotropy is not settled, since the spins' response to spin–orbit coupling comes out unstable. An unstable response may be the method's fault, or the calculated collinear order may be no minimum.", "The remaining notes are on the crystal's structure and ground state.", "The magnetic order is undecided, since the lowest states are too close to rank with confidence. Its opposed Gd moments are equal, as in an antiferromagnet, and it counts as ferrimagnetic only because no symmetry relates their sites."]}, "run_times": {"this_calculation": ["r²SCAN single point with force-theorem magnetic anisotropy, stopped by an error, 3 runs (64 atoms, 16 k-points, spin-polarised): 3.6 to 13 min each on 16 vCPUs (Intel Xeon), summing to 21 min."]}}